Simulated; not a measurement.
{"film": "Rh", "face": "Rh(111)", "precursor": "RhCp(CO)2", "co_reactants": ["HI", "H2"], "abbreviations": {"CpH": "cyclopentadiene, C5H6", "Cp": "cyclopentadienyl, C5H5"}, "about": "A calculated cycle of thermal atomic layer deposition (ALD), in growth on one face of the film itself, so it says nothing of nucleation on another material. Its values are calculated, and use a measurement only where they say so. The precursor and the process may never have been tried, and volatility wasn't calculated. * marks an adsorbed species, (g) a gas and (s) a solid. Formulas show which atoms are joined, and no multiple bonds.", "caveat": "In rev-vdW-DF2's tests of this slab with Cl, CO and an adatom, a finer k-mesh than the energies' moved an energy of adsorption by up to 0.01 eV (0.6%), a wider cell (where the site was the same) by 0.04 eV (2.1%), and more held layers by 0.06 eV (3.0%), where the percentages are of those energies' mean size. The clean slab has no moment in rev-vdW-DF2, but r²SCAN+rVV10 has a magnetic state that is 3 meV an atom lower, which isn't used.", "series": ["Thermal ALD on Rh(111) with HI and then H2, in which the metal's precursor changes", "Thermal ALD on Rh(111) from RhCp(CO)2, in which the co-reactant changes", "Thermal ALD from RhCp(CO)2 and HI and then H2, in which the film or its face changes"], "conditions": "RhCp(CO)2 at 10 Pa for 2 s, then HI at 100 Pa for 10 s, then H2 at 100 Pa for 10 s, each followed by 5 s in vacuum.", "method": {"slab": "The slab was cut from the crystal at rev-vdW-DF2's lattice (a = 3.811 Å), and is 6.6 Å thick, with its lowest 50% of atoms held.", "dft": "Plane-wave PAW DFT in our DFT code. Each adsorbed fragment and each step was calculated alone on a slab about 11 to 14 Å wide. Learned potentials proposed poses and paths, and rev-vdW-DF2 gave the structures and the adsorbates' harmonic vibrations. r²SCAN+rVV10, optB88-vdW and RPBE are single points on those. optB88-vdW is close kin to rev-vdW-DF2, so their agreement shows little. RPBE has no dispersion, and can leave a molecule unbound on those structures, which acts as a false barrier to its landing, so its kinetics means little for bulky precursors.", "network": "The steps were listed by rule: the loss of each ligand, the scissions of small fragments, chosen transfers of H and of ligands, and the ways to volatile products. A step outside that list may be faster. A metal complex or silane that any of our cycles doses is taken only in the pose in which it lands, even where a step makes it on the face. Some have a form that is lower by 0.2 to about 2 eV, so such a step can be far too slow. A larger ligand breaks down only by the one or two routes that a rough search with the learned potential PET-MAD found easiest, and takes H in one order. That choice matters: for one Ru precursor, adding other cycles' carbon fragments cut the growth 7 to 600 times, and the precursor's own deposition thousands of times.", "rates": "Harmonic transition-state theory, on the adsorbates' own modes less a saddle's lowest, with those under 50 cm⁻¹ raised to that, and ideal gases with their full entropy. There's no tunnelling, and equivalent paths count once. Diffusion and a molecule's landing in its adsorbed state are assumed to have no barrier. An atom joins or leaves a solid, with no barrier, as a bare adatom. On a flat face a lone one usually lies well above the solid, so the last ligand may leave more easily at a real step or island. A metal atom can also do so with one of the face's O, as at a kink, and in a further run with one halogen. Either can give etching, which may or may not be real. Where DFT's layers of a compound film's own elements, or of Al or Zn, gather into islands, atoms also pass straight between those and the solids, which can speed etching as well as growth, though a step's values are a lone adatom's. Other atoms first have to leave theirs.", "simulation": "Our own mean-field rate equations, with 15 sites a nm² and nothing fitted to measurements, ran from the clean face for up to 100 cycles. Residues can go on building up for thousands, so even a growth that isn't marked as still changing may later fall, or stop. By-products never return, one with a metal, Si or B but no C or H leaves no faster than its vapour pressure in that functional allows (where it isn't also a reactant, and the calculated solids and 100 Pa of O2 can make it up; RPBE's is often many powers of ten above the others', and can give false etching), and the face keeps its structure. In a cycle, residues stay on top and block the face, and a solid that their chemical potentials favour is only noted. The precursor was also run by itself, on the steps that all its cycles on this face share, and once more with its metal's carbides, nitrides, oxides and phosphides free to grow and one atomic layer of the film within reach. Any carbon of its own can also become graphite, with no barrier, in a third such run, and in no other. In those three its own O, and its N except on a nitride, are crowded as its other fragments are. No other solid has a surface of its own, so the model can miss the growth of an oxide that ends a real window. The cycles ended sooner only where they repeated exactly, or were very slow to integrate. Any others are marked as still changing if their deposit varied by over 5% plus 0.005 atoms a nm² in the last 30, unless they swing. A swing's mean can depend on the time steps. Bare foreign adatoms that are under 1e-20 a site name no solid, unless the face also holds islands of them, or bare carbon chains.", "crowding": "A fragment's binding weakens as in DFT's layers of it, or of one with the same two or more atoms other than H, and steeply beyond the densest, which a small cell can make too sharp for a large ligand. Any other, and NH3, is raised by the layer's spreading pressure times its van der Waals footprint, and if it's volatile by at most its binding. Any attraction in DFT's layers is left out, unless single atoms gather into islands. A gas with a calculated vapour pressure counts as volatile above 1e-4 Pa, a sharp switch that can itself start or stop the growth. Only this cycle's own layers lend their curves, so another cycle on this face may crowd the same fragment differently. A molecule that may lie on top of the layer takes almost no room, so one that evaporates slowly can pile up past a layer. A metal complex's saddle is raised as its reactants are, and any other by the mean of its two sides. There are no hydrogen bonds between unlike species, so NH3 and H2O are hindered too much. In 5678 of our rev-vdW-DF2 calculations of a fragment or a saddle in a layer of another, made after this rule was chosen, the mean rise was 0.52 eV, and 0.80 eV by this rule, whose mean error was 0.50 eV (77% of the rises' mean size). 40% of those layers were of O, CO, Cl or F, and 75% on pure metals. A full layer can jam, since a step's products need their whole size in it, which can give a false lack of growth. Growth can be very sensitive to those sizes: making one residue 7% smaller cut one cycle's a hundredfold, and giving fragments that differ only in H their own sizes, in place of one, moved some onsets by over 200 K, in several functionals alike. The model also assumes that H crowds only H, that bare metal atoms crowd only each other, that a co-reactant's own O, N, halogen, Si, B, Al or Zn species crowd only each other (but for O beside a halide or oxide precursor), and that all the rest crowd each other. In DFT's layers those groups do crowd each other. The assumption stands in for a real layer's defects and for reactions on top of it, so the groups' amounts can add up to more than a real face holds. One further run has a single group. Where a layer was calculated in two cells, and its lone fragment binds more strongly in the wider one than in the narrower, that gain counts as part of the crowding here, also for the fragments that take its curve, and so isn't in the printed steps."}, "checks_against_measurements": ["This model missed our pass mark against published processes (70% of each outcome right, and temperatures within 50 K, better than guessing their median and 75% in order). So did an earlier version, whose cases guided its changes. It ran at its own doses, on flat faces, and is fitted to no case, but wasn't built blind to any. Growth counted, self-limited or not, at any temperature that the paper tried, unless one foreign solid stayed favoured. The figures are rev-vdW-DF2's. Its new cases are too few for a pass. Of 6 processes that grew the metal, it grew it in 3, but all of those are just old cases with one more dose. In 6 that grew an oxide or a nitride, it grew no metal, but nothing else either. For 7 precursors, its temperatures of decomposition were a mean 219 K from the published ones (42% of the absolute temperature; +162 K with its sign), or 120 K (23%; +40 K) if their carbon can become graphite, against 85 K for guessing their median. Many of the published ones are only upper bounds, and one is disputed. On the old cases, which are no test of the changes, it grew the metal in 19 of the 24 that did (RPBE in 4, and rev-vdW-DF2 in 2 if every adsorbate crowds every other), and wrongly in 3 of the 11 that didn't. It was off by 78 K (16%; +58 K) in 18 lowest reported temperatures of growth, against 47 K for guessing, and by 267 K (50%; +255 K) in 8 of decomposition, or 126 K (24%; +37 K) with graphite, against 86 K. Temperatures outside 50 to 650 °C count as those ends, and without graphite 9 of the 15 precursors didn't decompose below 650 °C. Most of the processes that grew the metal burn the ligands of Ru, Rh or Ir, and none confirms the model's growth from a chloride, or of a silicide or an aluminide.", "Against the tabulated enthalpies of 26 whole reactions of 12 precursors (halides, carbonyls and RuO₄), for each molecule of precursor, the mean absolute error was 1.57 eV (47% of the mean size) in rev-vdW-DF2, 1.59 (47%) in r²SCAN+rVV10, 1.94 (57%) in optB88-vdW and 1.76 (52%) in RPBE. Every one was too far uphill in every method, so the methods' spread doesn't show this error. VASP repeated three of them in all but RPBE, and was a further 0.05 to 0.36 eV uphill (2% to 13% of the error). In rev-vdW-DF2, 93 differences between them of over 0.3 eV (5.1 on average) were 15% off, and 95% had the right sign. So rev-vdW-DF2 missed our pass mark (0.5 eV and 15%). For 3 that burn two precursors' ligands, the mean absolute error was 5.53 eV (8.9% of the mean size) in rev-vdW-DF2, 4.46 (7.1%) in r²SCAN+rVV10, 5.67 (9.1%) in optB88-vdW and 4.88 (7.8%) in RPBE. So rev-vdW-DF2 missed our pass mark (the same).", "Against 15 barriers of small molecules on Ru, Rh, Ir and NiAl, derived from measurements (three are those of functionals that match molecular beams, one of them RPBE), the mean absolute error was 0.41 eV (46% of the mean size) in rev-vdW-DF2, 0.50 (55%) in r²SCAN+rVV10, 0.35 (39%) in optB88-vdW and 0.16 (18%) in RPBE. On average rev-vdW-DF2 put the 7 from the gas 0.56 eV (77%) too low, the 5 splittings on the surface 0.29 eV (31%) too low and the 3 recombinations 0.28 eV (22%) too high. In rev-vdW-DF2, 29 differences between them of over 0.2 eV (0.87 on average) were 58% off, and 86% had the right sign. So rev-vdW-DF2 missed our pass mark (0.2 eV and 25%, with differences under 50% off and 85% right in sign). RPBE met it. Trends between faces are barely tested. No measured case had a halogen, a precursor or a large ligand, or was on Mo or a silicide.", "Against 9 binding energies of H, O and small molecules on Ru, Rh and Ir, derived from measurements, the mean absolute error was 0.33 eV (29% of the mean size) in rev-vdW-DF2, 0.49 (43%) in r²SCAN+rVV10, 0.33 (29%) in optB88-vdW and 0.29 (25%) in RPBE. In rev-vdW-DF2, all of them were too strong. RPBE's error is mostly that of NH₃ and two alkanes, which it binds too weakly or not at all. In rev-vdW-DF2, 7 differences between them of over 0.2 eV (0.61 on average) were 25% off, and 100% had the right sign. So rev-vdW-DF2 missed our pass mark (0.2 eV and 25%, with differences under 50% off and 85% right in sign). Trends between faces are barely tested. No measured case had a halogen, a precursor or a large ligand, or was on Mo or a compound."], "this_network": {"fragments": 72, "steps": {"with a saddle": 98, "with no saddle on their lowest proposed path": 1, "with an estimated top": 2, "dropped, since a fragment of theirs falls apart by itself": 1}, "layers": 13}, "how_steps_are_given": "Each functional's list is the reaction energy and the barrier (electronic, in eV), and log10 of the rate constant per second at 200, 300 and 400 °C. All are for the bare face, and count from reactants that lie apart, so crowding changes them. A rate is the constant times each reactant's coverage, and a landing's is for one site at its dose's pressure. The bonds and the prefactor are rev-vdW-DF2's, and the prefactor goes with the electronic barrier at 300 °C. The lists of fastest steps rank only scissions, chosen transfers and desorption, and not additions or most other reverse steps, which may be faster.", "cycle": {"simulation": "rev-vdW-DF2's at 350 °C", "outcome": "self-limited growth", "its last cycle's balance for each Rh atom, to two figures, without traces but with side reactions, which an endless supply of gas can make huge": "RhCp(CO)2(g) + 7300 HI(g) → Rh(s) + 0.4 CpH(g) + 0.051 C2H4(g) + 2 CO(g) + 3700 H2(g) + 3700 I2(g) + 2.9 CH4(g) + 0.55 I(g)", "doubt": "For its gases to leave at 350 °C, the model's crowding has to weaken their binding: I2's by at least 2.4 eV and I's by at least 1.5 eV. On a real face they may stay, or react in another way.", "route": "One closed route along that cycle's net flows, for one unit of Rh. Others run beside it, so its net reaction needn't be the balance. On balance this route takes up no HI.", "net": {"reaction": "RhCp(CO)2(g) + 17/6 H2(g) → Rh(s) + 2/3 CpH(g) + 2 CO(g) + 5/3 CH4(g)", "electronic energy, and free energy at 200, 300 and 400 °C with each gas at 1 bar, in eV": {"rev-vdW-DF2": [-0.65, -0.87, -0.98, -1.07], "r²SCAN+rVV10": [-0.79, -1.0, -1.11, -1.21], "optB88-vdW": [-0.73, -0.94, -1.05, -1.15], "RPBE": [-0.82, -1.03, -1.14, -1.24]}, "agreement": "The functionals agree on the sign at 300 °C, where they differ by up to 0.16 eV, or 15% of its mean size.", "by_other_methods": {"about": "Enthalpy at 298 K, partly from measurement. The gases and the solid's free atoms are in each method, in Gaussians, with rev-vdW-DF2's vibrations. The atoms condense by their elements' measured enthalpies of sublimation (CRC Handbook, 2000), and a compound forms from its elements in rev-vdW-DF2. It has no spin–orbit coupling, whose lowering of a heavy atom would put deposition further downhill. No rate or simulation uses it. Against the tabulated enthalpies of 12 reductions of gaseous halides and oxides by H₂, the mean absolute error was 0.46 eV (20% of the mean size) in ωB97M-V, 0.55 (23%) in ωB97M(2) and 0.35 (15%) in CCSD(T). So ωB97M-V missed our pass mark (0.5 eV and 15%). On the 26 reactions by which the slabs' methods were checked, the mean absolute error was 0.72 eV (21% of the mean size) in ωB97M-V, 0.85 (25%) in ωB97M(2) and 0.32 (9.4%) in CCSD(T). On the 3 that burn ligands, the mean absolute error was 1.68 eV (2.7% of the mean size) in ωB97M-V, 1.68 (2.7%) in ωB97M(2) and 0.32 (2.1%) in CCSD(T) (on the 1 that gave a value). No scored case had Rh or Ir.", "enthalpy_at_25_°C_eV": {"CCSD(T)": -1.05, "ωB97M-V": -1.58, "ωB97M(2)": -0.81}}}, "doses": [{"dose": "RhCp(CO)2", "sum": "RhCp(CO)2(g) → Rh(s) + 2/3 CpH(g) + 1/3 CCHCHCHC* + 2 CO(g)", "steps": [{"step": "RhCp(CO)2(g) → RhCp(CO)2*", "rev-vdW-DF2": [-3.17, 0.0, 3.7, 3.7, 3.7], "r²SCAN+rVV10": [-3.64, 0.0, 3.7, 3.7, 3.7], "optB88-vdW": [-3.18, 0.0, 3.7, 3.7, 3.7], "RPBE": [-1.42, 0.0, 3.7, 3.7, 3.7]}, {"step": "RhCp(CO)2* → RhCp(CO)* + CO*", "rev-vdW-DF2": [-0.6, 0.05, 12.2, 12.3, 12.4], "r²SCAN+rVV10": [-0.75, 0.04, 12.3, 12.4, 12.5], "optB88-vdW": [-0.46, 0.05, 12.2, 12.3, 12.4], "RPBE": [-0.03, 0.03, 12.4, 12.5, 12.5], "bonds_at_the_saddle": "Rh–C 2.53 Å", "log10_prefactor": 12.8}, {"step": "RhCp(CO)* → Rh(Cp)* + CO*", "rev-vdW-DF2": [0.0, 0.23, 10.4, 11.0, 11.4], "r²SCAN+rVV10": [0.11, 0.31, 9.5, 10.3, 10.8], "optB88-vdW": [-0.04, 0.14, 11.4, 11.8, 12.1], "RPBE": [-0.66, 0.0, 13.0, 13.1, 13.1], "bonds_at_the_saddle": "Rh–C 2.68 Å", "log10_prefactor": 13.0}, {"step": "Rh(Cp)* → Rh* + (Cp)*", "note": "Its top is the highest of several saddles.", "rev-vdW-DF2": [0.07, 0.71, 4.7, 5.9, 6.7], "r²SCAN+rVV10": [0.01, 0.66, 5.2, 6.3, 7.1], "optB88-vdW": [0.13, 0.76, 4.1, 5.4, 6.3], "RPBE": [0.69, 1.3, -1.6, 0.7, 2.3], "bonds_at_the_saddle": "Rh–C 2.08 Å", "log10_prefactor": 12.1}, {"step": "(Cp)* → CHCHCHCHCH*", "times": "1/3", "rev-vdW-DF2": [0.36, 1.14, 1.6, 3.6, 5.0], "r²SCAN+rVV10": [0.31, 1.17, 1.3, 3.3, 4.8], "optB88-vdW": [0.44, 1.2, 0.9, 3.0, 4.5], "RPBE": [0.47, 1.23, 0.6, 2.8, 4.3], "bonds_at_the_saddle": "C–C 1.99 Å", "log10_prefactor": 13.6}, {"step": "CHCHCHCHCH* → CHCHCHCHC* + H*", "times": "1/3", "rev-vdW-DF2": [-0.25, 0.33, 10.6, 11.1, 11.4], "r²SCAN+rVV10": [-0.31, 0.31, 10.8, 11.2, 11.5], "optB88-vdW": [-0.2, 0.38, 10.0, 10.6, 11.0], "RPBE": [-0.22, 0.37, 10.2, 10.7, 11.1], "bonds_at_the_saddle": "C–H 1.57 Å", "log10_prefactor": 13.9}, {"step": "CHCHCHCHC* → CCHCHCHC* + H*", "times": "1/3", "rev-vdW-DF2": [-0.23, 0.39, 10.6, 11.1, 11.6], "r²SCAN+rVV10": [-0.3, 0.35, 11.0, 11.5, 11.9], "optB88-vdW": [-0.21, 0.42, 10.2, 10.8, 11.3], "RPBE": [-0.27, 0.37, 10.8, 11.3, 11.7], "bonds_at_the_saddle": "C–H 1.50 Å", "log10_prefactor": 14.5}, {"step": "(Cp)* + H* → CpH*", "times": "2/3", "rev-vdW-DF2": [0.63, 0.9, 3.4, 5.1, 6.3], "r²SCAN+rVV10": [0.73, 0.96, 2.8, 4.7, 5.9], "optB88-vdW": [0.55, 0.93, 3.2, 4.9, 6.2], "RPBE": [0.53, 0.89, 3.6, 5.3, 6.4], "bonds_at_the_saddle": "C–H 1.48 Å", "log10_prefactor": 13.1}, {"step": "CpH* → CpH(g)", "times": "2/3", "rev-vdW-DF2": [2.29, 2.29, -6.0, -1.8, 1.1], "r²SCAN+rVV10": [2.66, 2.66, -9.9, -5.1, -1.7], "optB88-vdW": [2.19, 2.19, -4.9, -1.0, 1.8], "RPBE": [0.8, 0.8, 9.9, 11.3, 12.2], "log10_prefactor": 18.3}, {"step": "CO* → CO(g)", "times": "2", "rev-vdW-DF2": [2.1, 2.1, -5.7, -1.9, 0.7], "r²SCAN+rVV10": [2.3, 2.3, -7.8, -3.7, -0.8], "optB88-vdW": [2.0, 2.0, -4.6, -1.0, 1.5], "RPBE": [1.58, 1.58, -0.2, 2.7, 4.6], "log10_prefactor": 16.6}, {"step": "Rh* → Rh(s)", "reaction_energy_eV": {"rev-vdW-DF2": -1.55, "r²SCAN+rVV10": -1.62, "optB88-vdW": -1.47, "RPBE": -1.36}}]}, {"dose": "H2", "sum": "1/3 CCHCHCHC* + 17/6 H2(g) → 5/3 CH4(g)", "steps": [{"step": "H2(g) → H2*", "times": "17/6", "rev-vdW-DF2": [-0.47, 0.0, 5.8, 5.7, 5.7], "r²SCAN+rVV10": [-0.65, 0.0, 5.8, 5.7, 5.7], "optB88-vdW": [-0.39, 0.0, 5.8, 5.7, 5.7], "RPBE": [-0.22, 0.0, 5.8, 5.7, 5.7]}, {"step": "H2* → 2 H*", "times": "17/6", "rev-vdW-DF2": [-0.57, 0.02, 13.0, 13.1, 13.1], "r²SCAN+rVV10": [-0.62, 0.01, 13.0, 13.1, 13.1], "optB88-vdW": [-0.53, 0.04, 13.0, 13.1, 13.1], "RPBE": [-0.53, 0.03, 13.0, 13.1, 13.1], "bonds_at_the_saddle": "H–H 1.17 Å", "log10_prefactor": 13.3}, {"step": "CCHCHCHC* + H* → CHCHCHCHC*", "times": "1/3", "rev-vdW-DF2": [0.23, 0.62, 6.4, 7.6, 8.4], "r²SCAN+rVV10": [0.3, 0.65, 6.1, 7.3, 8.2], "optB88-vdW": [0.21, 0.63, 6.3, 7.5, 8.3], "RPBE": [0.27, 0.64, 6.2, 7.4, 8.3], "bonds_at_the_saddle": "C–H 1.50 Å", "log10_prefactor": 13.0}, {"step": "CHCHCHCHC* → CHCHCHC* + CH*", "times": "1/3", "rev-vdW-DF2": [0.06, 1.15, 1.6, 3.7, 5.1], "r²SCAN+rVV10": [-0.03, 1.19, 1.2, 3.3, 4.8], "optB88-vdW": [0.15, 1.14, 1.7, 3.7, 5.2], "RPBE": [0.12, 1.09, 2.3, 4.2, 5.6], "bonds_at_the_saddle": "C–C 1.96 Å", "log10_prefactor": 13.8}, {"step": "CHCHCHC* → CHCHC* + CH*", "times": "1/3", "rev-vdW-DF2": [0.0, 0.92, 3.6, 5.3, 6.4], "r²SCAN+rVV10": [-0.09, 0.96, 3.2, 4.9, 6.1], "optB88-vdW": [0.0, 0.94, 3.4, 5.1, 6.3], "RPBE": [-0.01, 0.94, 3.5, 5.1, 6.3], "bonds_at_the_saddle": "C–C 1.94 Å", "log10_prefactor": 13.4}, {"step": "CHCHC* → CHC* + CH*", "times": "1/3", "rev-vdW-DF2": [-0.07, 1.14, 2.0, 4.1, 5.5], "r²SCAN+rVV10": [-0.16, 1.19, 1.5, 3.6, 5.1], "optB88-vdW": [0.0, 1.17, 1.7, 3.8, 5.2], "RPBE": [-0.01, 1.18, 1.6, 3.7, 5.2], "bonds_at_the_saddle": "C–C 2.00 Å", "log10_prefactor": 14.1}, {"step": "CHC* + H* → C2H2*", "times": "1/3", "rev-vdW-DF2": [-0.27, 0.7, 6.0, 7.3, 8.3], "r²SCAN+rVV10": [-0.17, 0.75, 5.4, 6.8, 7.8], "optB88-vdW": [-0.4, 0.7, 6.0, 7.3, 8.3], "RPBE": [-0.39, 0.7, 6.0, 7.3, 8.2], "bonds_at_the_saddle": "C–H 1.61 Å", "log10_prefactor": 13.5}, {"step": "C2H2* → 2 CH*", "times": "1/3", "rev-vdW-DF2": [-0.46, 0.68, 6.0, 7.1, 8.0], "r²SCAN+rVV10": [-0.57, 0.65, 6.3, 7.4, 8.2], "optB88-vdW": [-0.4, 0.73, 5.4, 6.7, 7.6], "RPBE": [-0.4, 0.72, 5.5, 6.8, 7.7], "bonds_at_the_saddle": "C–C 2.31 Å", "log10_prefactor": 13.1}, {"step": "CH* + H* → CH2*", "times": "5/3", "rev-vdW-DF2": [0.59, 0.64, 6.3, 7.5, 8.4], "r²SCAN+rVV10": [0.65, 0.69, 5.7, 7.1, 8.0], "optB88-vdW": [0.56, 0.64, 6.3, 7.6, 8.4], "RPBE": [0.55, 0.62, 6.6, 7.8, 8.6], "bonds_at_the_saddle": "C–H 1.44 Å", "log10_prefactor": 13.2}, {"step": "CH2* + H* → CH3*", "times": "5/3", "rev-vdW-DF2": [0.18, 0.59, 6.7, 7.9, 8.7], "r²SCAN+rVV10": [0.23, 0.64, 6.1, 7.4, 8.3], "optB88-vdW": [0.12, 0.58, 6.8, 7.9, 8.8], "RPBE": [0.14, 0.58, 6.8, 7.9, 8.8], "bonds_at_the_saddle": "C–H 1.58 Å", "log10_prefactor": 13.1}, {"step": "CH3* + H* → CH4*", "times": "5/3", "rev-vdW-DF2": [0.05, 0.67, 6.7, 8.0, 9.0], "r²SCAN+rVV10": [0.22, 0.79, 5.3, 6.9, 8.1], "optB88-vdW": [-0.15, 0.57, 7.7, 8.9, 9.8], "RPBE": [-0.47, 0.44, 9.0, 10.0, 10.7], "bonds_at_the_saddle": "C–H 1.55 Å", "log10_prefactor": 13.9}, {"step": "CH4* → CH4(g)", "times": "5/3", "rev-vdW-DF2": [0.14, 0.14, 11.2, 11.3, 11.3], "r²SCAN+rVV10": [0.21, 0.21, 10.6, 10.8, 10.9], "optB88-vdW": [0.19, 0.19, 10.8, 10.9, 11.0], "RPBE": [-0.11, 0.0, 13.0, 13.1, 13.1], "log10_prefactor": 12.6}]}]}, "competing_reactions": {"fastest_steps_of_each_reactant_and_ligand": {"RhCp(CO)2*": [{"step": "RhCp(CO)2* → RhCp(CO)* + CO*", "values": "as above"}, {"step": "RhCp(CO)2* → Rh(cyclo[CCHCHCHCH])(CO)2* + H*", "rev-vdW-DF2": [-0.88, 0.53, 8.7, 9.4, 9.8], "r²SCAN+rVV10": [-1.12, 0.44, 9.7, 10.2, 10.5], "optB88-vdW": [-0.66, 0.75, 6.4, 7.4, 8.2], "RPBE": [-0.12, 1.17, 2.0, 3.8, 5.1], "bonds_at_the_saddle": "C–H 1.58 Å", "log10_prefactor": 14.0}, {"step": "RhCp(CO)2* → Rh(CO)2* + (Cp)*", "note": "Its top is the highest of several saddles.", "rev-vdW-DF2": [-0.84, 0.44, 8.4, 9.1, 9.6], "r²SCAN+rVV10": [-1.05, 0.42, 8.6, 9.3, 9.8], "optB88-vdW": [-0.68, 0.44, 8.4, 9.2, 9.7], "RPBE": [-0.24, 0.63, 6.4, 7.5, 8.2], "bonds_at_the_saddle": "Rh–C 2.20 Å", "log10_prefactor": 13.0}, {"step": "RhCp(CO)2* → RhCp(CO)2(g)", "rev-vdW-DF2": [3.17, 3.17, -15.2, -9.4, -5.4], "r²SCAN+rVV10": [3.64, 3.64, -20.1, -13.5, -8.9], "optB88-vdW": [3.18, 3.18, -15.2, -9.4, -5.4], "RPBE": [1.42, 1.42, 3.6, 6.1, 7.8], "log10_prefactor": 18.5}], "HI*": [{"step": "HI* → H* + I*", "note": "Its lowest proposed path had no saddle. Any further barrier is the height of a pose on that path over the lowest one.", "rev-vdW-DF2": [-2.03, 0.0, 13.0, 13.1, 13.1], "r²SCAN+rVV10": [-2.27, 0.0, 13.0, 13.1, 13.1], "optB88-vdW": [-1.93, 0.0, 13.0, 13.1, 13.1], "RPBE": [-1.83, 0.0, 13.0, 13.1, 13.1], "log10_prefactor": 13.1}, {"step": "HI* + O* → OH* + I*", "rev-vdW-DF2": [-1.74, 0.0, 13.0, 12.8, 12.7], "r²SCAN+rVV10": [-1.98, 0.0, 13.0, 13.0, 12.9], "optB88-vdW": [-1.67, 0.0, 12.4, 12.4, 12.3], "RPBE": [-1.54, 0.11, 11.1, 11.3, 11.4], "bonds_at_the_saddle": "I–H 1.71 Å, H–O 1.87 Å", "log10_prefactor": 12.8}, {"step": "HI* → HI(g)", "rev-vdW-DF2": [0.76, 0.76, 6.8, 8.0, 8.9], "r²SCAN+rVV10": [0.9, 0.9, 5.3, 6.9, 7.9], "optB88-vdW": [0.77, 0.77, 6.7, 8.0, 8.9], "RPBE": [0.15, 0.15, 13.0, 13.1, 13.1], "log10_prefactor": 14.7}], "H2*": [{"step": "H2* → 2 H*", "values": "as above"}, {"step": "H2* → H2(g)", "rev-vdW-DF2": [0.47, 0.47, 9.4, 10.2, 10.7], "r²SCAN+rVV10": [0.65, 0.65, 7.4, 8.6, 9.3], "optB88-vdW": [0.39, 0.39, 10.3, 10.9, 11.3], "RPBE": [0.22, 0.22, 12.0, 12.3, 12.6], "log10_prefactor": 14.3}], "(Cp)*": [{"step": "(Cp)* → cyclo[CCHCHCHCH]* + H*", "rev-vdW-DF2": [0.69, 1.13, 2.8, 4.7, 6.0], "r²SCAN+rVV10": [0.66, 1.16, 2.6, 4.5, 5.9], "optB88-vdW": [0.74, 1.19, 2.3, 4.2, 5.6], "RPBE": [0.74, 1.19, 2.3, 4.2, 5.6], "bonds_at_the_saddle": "C–H 1.71 Å", "log10_prefactor": 14.7}, {"step": "(Cp)* → CHCHCHCHCH*", "values": "as above"}], "CO*": [{"step": "CO* → CO(g)", "values": "as above"}, {"step": "CO* → C* + O*", "rev-vdW-DF2": [0.96, 2.8, -16.9, -11.8, -8.2], "r²SCAN+rVV10": [0.79, 2.83, -17.2, -12.1, -8.4], "optB88-vdW": [1.0, 2.84, -17.4, -12.2, -8.5], "RPBE": [1.24, 3.04, -19.5, -13.9, -10.0], "bonds_at_the_saddle": "C–O 1.86 Å", "log10_prefactor": 12.8}]}, "the_precursor_alone": {"about": "One dose and purge of the precursor on the clean face at 400 °C, in rev-vdW-DF2's simulation.", "gases_given_off_less_taken_up_per_nm2": {"CO(g)": 8.8, "RhCp(CO)2(g)": -4.4, "H2(g)": 3.8, "CpH(g)": 0.42, "C2H2(g)": 0.018}, "left_on_each_nm2": {"CCHCHCHC*": 3.7, "CCHCHC*": 0.29}, "one_of_its_routes": "RhCp(CO)2(g) → Rh(s) + CCHCHCHC* + 2 CO(g) + H2(g)", "steps": [{"step": "RhCp(CO)2(g) → RhCp(CO)2*", "values": "as above"}, {"step": "RhCp(CO)2* → RhCp(CO)* + CO*", "values": "as above"}, {"step": "RhCp(CO)* → Rh(Cp)* + CO*", "values": "as above"}, {"step": "Rh(Cp)* → Rh* + (Cp)*", "values": "as above"}, {"step": "(Cp)* → cyclo[CCHCHCHCH]* + H*", "values": "as above"}, {"step": "cyclo[CCHCHCHCH]* → CHCHCHCHC*", "rev-vdW-DF2": [-0.57, 0.85, 4.3, 5.8, 6.9], "r²SCAN+rVV10": [-0.67, 0.87, 4.1, 5.6, 6.7], "optB88-vdW": [-0.51, 0.9, 3.8, 5.4, 6.5], "RPBE": [-0.5, 0.89, 3.9, 5.4, 6.6], "bonds_at_the_saddle": "C–C 1.98 Å", "log10_prefactor": 13.3}, {"step": "CHCHCHCHC* → CCHCHCHC* + H*", "values": "as above"}, {"step": "CO* → CO(g)", "times": "2", "values": "as above"}, {"step": "2 H* → H2*, with no saddle by assumption", "note": "Many starts of H2* fell apart as they relaxed on the learned potential PET-MAD, so the simulation lets it split and rejoin with no saddle, beside any path that has one. DFT didn't test that.", "reaction_energy_eV": {"rev-vdW-DF2": 0.57, "r²SCAN+rVV10": 0.62, "optB88-vdW": 0.53, "RPBE": 0.53}}, {"step": "H2* → H2(g)", "values": "as above"}, {"step": "Rh* → Rh(s)", "values": "as above"}]}, "by_thermodynamics": {"about": "Each reactant's most favourable overall reaction by itself or with the film, whatever its rate, among the calculated solids and this network's gases, by rev-vdW-DF2's free energy at 300 °C.", "RhCp(CO)2": {"reaction": "RhCp(CO)2(g) → Rh(s) + 19/4 C(s) + CO2(g) + 5/4 CH4(g)", "electronic energy, and free energy at 200, 300 and 400 °C with each gas at 1 bar, in eV": {"rev-vdW-DF2": [-3.49, -3.92, -4.01, -4.08], "r²SCAN+rVV10": [-3.61, -4.04, -4.12, -4.2], "optB88-vdW": [-3.52, -3.95, -4.04, -4.11], "RPBE": [-2.49, -2.91, -3.0, -3.07]}, "agreement": "The functionals agree on the sign at 300 °C, where they differ by up to 1.12 eV, or 30% of its mean size."}, "HI": {"reaction": "1/3 Rh(s) + HI(g) → 1/3 RhI3(s) + 1/2 H2(g)", "electronic energy, and free energy at 200, 300 and 400 °C with each gas at 1 bar, in eV": {"rev-vdW-DF2": [-0.74, -0.26, -0.17, -0.08], "r²SCAN+rVV10": [-0.83, -0.35, -0.25, -0.16], "optB88-vdW": [-0.85, -0.37, -0.28, -0.19], "RPBE": [-0.3, 0.19, 0.28, 0.37]}, "agreement": "The functionals disagree on the sign at 300 °C, where they differ by up to 0.56 eV, or 229% of its mean size."}, "H2": "none"}, "decomposition_in_the_gas": {"method": "Single points in Gaussian bases in our DFT code, on PBE0-D3(BJ) structures, for the single steps that a search with the learned potential OrbMol-v2 found likeliest. Saddles have transition-state theory's rates, and bonds that break without one a ceiling, from rejoining at every collision. The rates are for 10 Pa of the vapour in 100 Pa of N2, and are forward ones alone, so less is lost where the products rejoin. Surfaces, chains and routes of several steps aren't counted, and can be far faster. Against 5 measured rates of silanes' and aluminium alkyls' eliminations at high pressure, the rates were off by a mean factor of 18.1 in ωB97M-V, 19.8 in PBE0-D3(BJ) and 86.0 in r²SCAN-D4. As free-energy barriers, in ωB97M-V, 8 differences between them of over 0.2 eV (0.68 on average) were 29% off, and 100% had the right sign. So ωB97M-V missed our pass mark (tenfold, with differences under 50% off and 85% right in sign). No transition metal's rate was checked, nor the slowing at low pressure. These rates aren't in the simulation.", "RhCp(CO)2": {"fastest_at_400_°C": "RhCp(CO)2 → RhCp(CO) + CO", "log10 of a ceiling on the calculated channels' forward rate per second at 200, 300 and 400 °C": {"ωB97M-V": [-5.1, -1.1, 1.8], "PBE0-D3(BJ)": [-8.3, -3.7, -0.5], "r²SCAN-D4": [-9.8, -5.0, -1.6], "ωB97M(2)": [-7.9, -3.4, -0.2], "CCSD(T)": [-7.0, -2.6, 0.5]}}, "HI": {"fastest_at_400_°C": "HI → H + I", "log10 of a ceiling on the calculated channels' forward rate per second at 200, 300 and 400 °C": {"ωB97M-V": [-24.1, -18.8, -15.0], "PBE0-D3(BJ)": [-24.3, -18.9, -15.1], "r²SCAN-D4": [-24.6, -19.2, -15.3], "ωB97M(2)": [-24.9, -19.4, -15.6], "CCSD(T)": [-25.1, -19.6, -15.7]}}, "H2": {"fastest_at_400_°C": "H2 → 2 H", "log10 of a ceiling on the calculated channels' forward rate per second at 200, 300 and 400 °C": {"ωB97M-V": [-39.8, -31.6, -25.8], "PBE0-D3(BJ)": [-38.0, -30.1, -24.5], "r²SCAN-D4": [-39.4, -31.3, -25.6], "ωB97M(2)": [-39.8, -31.6, -25.8], "CCSD(T)": [-40.2, -31.9, -26.1]}}}}, "simulated_growth": {"about": "Simulated every 25 °C. Growth is the metal's atoms a nm² in the last cycle, and counts from 0.15. It's unlimited, as in chemical vapour deposition, if it's over 30 or if a dose of the precursor by itself still deposits over a quarter as much after 200 to 1,900 s of it, on the shared steps, which lack any traps or routes that this cycle's add. That deposit may then still be changing, by tenfold or more. What one reactant deposits otherwise is named at about that share, and etching is a net loss of the metal. Such rates assume an endless supply of gas. Self-limited growth needn't be saturated, since the cycle may clear the residues that stop a reactant by itself. A window is where growth is self-limited, the metal's share of the deposit is within 9 at.% of the film's, the precursor doesn't go on depositing with its residues, and no foreign solid is named. One is named only if it's favoured at the end of every dose (in unlimited growth, of the precursor's), among the elements and the incomplete set of compounds, nearly all binary, that were calculated. The face also has to hold over one atom a nm² of each of its foreign elements, even if only in whole ligands, so a solid may be favoured within a window too. Of several, the one that gains most for each of its atoms is named, though another may be more stable. Wherever growth passed those tests as self-limited, up to five cycles were also run with the precursor's dose 100 times as long, and likewise with that of any co-reactant with Al or Zn. The precursor's part of a deposit is its metal, and that co-reactant's is all the rest. Unless that part was then under 4.5 atoms a nm², or under 7.5 times the usual growth, whole runs followed with the dose 10 and 100 times as long, and one that swings gives its mean. A rise from one length to the next is steep if each usual dose's length adds over 0.15 atoms a nm², and over a quarter of the usual growth. Growth doesn't count as self-limited where that part passes 45 atoms a nm² (80 for the precursor on a metal, with a co-reactant of Si or B, or with one of Al or Zn where the precursor alone deposits under 0.15) with or after a steep rise, even if it then levels off. Where the hundredfold dose gave under 45, but over 13.5 and over 22.5 times the usual growth, a dose 1,000 times as long was run too, which counts only if its own rise is steep. All those runs start from the clean face, which a longer dose can poison sooner, so a rise can be missed. The amounts are given up to 400 °C, and not for the further runs. All four functionals put every checked deposition from a halide, a carbonyl or RuO4 too far uphill, by about half of its enthalpy's mean size, so a lack of growth, or etching, may be false even where they agree.", "doubt": "The precursor's carbon has no sink in the model's main runs, so any that stays shuts the face, and limits the growth by assumption. A lack of deposition by the precursor alone, or a window's upper end, is therefore no sign that it's stable. In the other limit, if its carbon can also become graphite with no barrier, which may be too easy, the precursor alone first goes on depositing at 400 °C in rev-vdW-DF2. Only bare C atoms and chains become graphite, so any other fragments can jam the face, and delay that by over 100 K. ", "rev-vdW-DF2": {"outcomes": {"50 to 75 °C": "no growth of Rh", "100 to 275 °C": "self-limited growth, with solid C favoured", "300 to 650 °C": "self-limited growth"}, "°C": [100, 150, 200, 250, 300, 350, 400], "Rh in a cycle": [0.18, 0.44, 0.68, 2.3, 7.0, 5.6, 4.4], "Rh from the precursor alone, with no sink for its carbon": [0.02, 0, 0, 0, 0, 0, 0], "Rh from the precursor alone, if its residues can form solids, and its carbon graphite, with no barrier": [0.02, 0, 0, 0, 0, 0.008, 0.45], "still_changing_in_the_last_cycle": "150 to 175 °C", "C left in broken ligands by its first dose": [4.9, 9.7, 20, 20, 20, 20, 20], "at_75_°C_where_the_cycles_give_no_growth": {"left_on_each_nm2": {"CO*": 12, "I*": 7.0, "H*": 0.99, "CCHCHCHC*": 0.071}, "most_limiting_step": "CO* → CO(g), in the dose and purge of RhCp(CO)2. Its barrier on the bare face is 2.10 eV. Made ten times faster both ways, it raises the growth a few cycles later from 0.029 to 0.18, the most of 9 tried that pile up no residue. Over the last 20 of 200 more cycles the mean growth is 0.18 with that haste, and 0.029 without."}}, "r²SCAN+rVV10": {"outcomes": {"50 °C": "no growth of Rh, with solid RhI3 favoured", "75 to 125 °C": "no growth of Rh", "150 to 175 °C": "self-limited growth", "200 °C": "no growth of Rh", "225 to 650 °C": "self-limited growth"}, "°C": [100, 150, 200, 250, 300, 350, 400], "Rh in a cycle": [0.02, 0.34, 0.11, 7.7, 10, 8.5, 6.4], "Rh from the precursor alone, with no sink for its carbon": [0, 0.028, 0, 0, 0, 0, 0], "Rh from the precursor alone, if its residues can form solids, and its carbon graphite, with no barrier": [0, 0.028, 0, 0, 0, 0, 0.37], "still_changing_in_the_last_cycle": "150 to 175 °C", "earlier_cycles_that_did_grow_where_the_last_doesn't,_if_ten_or_more": {"125 °C": 31, "200 °C": 50}, "C left in broken ligands by its first dose": [4.1, 7.7, 10, 20, 20, 20, 20], "at_125_°C_where_the_cycles_give_no_growth": {"left_on_each_nm2": {"CO*": 9.4, "I*": 7.0, "H*": 4.0, "CCHCHCHC*": 0.55}, "most_limiting_step": "CO* → CO(g), in the dose and purge of RhCp(CO)2. Its barrier on the bare face is 2.30 eV. Made ten times faster both ways, it raises the growth a few cycles later from 0.14 to 0.46, the most of 10 tried that pile up no residue. Over the last 20 of 200 more cycles the mean growth is 0.42 with that haste, and 0.14 without."}}, "optB88-vdW": {"outcomes": {"50 °C": "no growth of Rh, with solid RhI3 favoured", "75 °C": "no growth of Rh, with solid C favoured", "100 to 300 °C": "self-limited growth, with solid C favoured", "325 to 650 °C": "self-limited growth"}, "°C": [100, 150, 200, 250, 300, 350, 400], "Rh in a cycle": [0.22, 0.57, 0.34, 1.5, 5.7, 5.6, 4.4], "Rh from the precursor alone, with no sink for its carbon": [0.024, 0, 0, 0, 0, 0, 0], "Rh from the precursor alone, if its residues can form solids, and its carbon graphite, with no barrier": [0.024, 0, 0, 0, 0, 0.0084, 0.31], "still_changing_in_the_last_cycle": "175 to 200 °C", "earlier_cycles_that_did_grow_where_the_last_doesn't,_if_ten_or_more": {"50 °C": 10, "75 °C": 12}, "C left in broken ligands by its first dose": [1.4, 14, 20, 20, 20, 20, 20], "at_75_°C_where_the_cycles_give_no_growth": {"left_on_each_nm2": {"CO*": 10, "I*": 7.0, "CCHCHCHC*": 0.25}, "most_limiting_step": "CO* → CO(g), in the dose and purge of RhCp(CO)2. Its barrier on the bare face is 2.00 eV. Made ten times faster both ways, it raises the growth a few cycles later from 0.095 to 0.61, the most of 9 tried that pile up no residue. Over the last 20 of 200 more cycles the mean growth is 0.32 with that haste, and 0.099 without."}}, "RPBE": {"outcomes": {"50 °C": "no growth of Rh", "75 °C": "self-limited growth", "100 to 250 °C": "no growth of Rh, with solid C favoured", "275 to 425 °C": "self-limited growth, with solid C favoured", "450 to 650 °C": "self-limited growth"}, "°C": [100, 150, 200, 250, 300, 350, 400], "Rh in a cycle": [0, 0, 0.029, 0.12, 0.59, 1.4, 2.1], "Rh from the precursor alone, with no sink for its carbon": [0.016, 0.0086, 0, 0, 0, 0, 0], "Rh from the precursor alone, if its residues can form solids, and its carbon graphite, with no barrier": [0.016, 0.0086, 0, 0, 0.029, 0.75, 3.8], "earlier_cycles_that_did_grow_where_the_last_doesn't,_if_ten_or_more": {"100 °C": 22}, "C left in broken ligands by its first dose": [1.0, 8.2, 11, 13, 13, 13, 13], "at_50_°C_where_the_cycles_give_no_growth": {"left_on_each_nm2": {"CO*": 7.7, "I*": 4.9}, "most_limiting_step": "CO* → CO(g), in the dose and purge of HI. Its barrier on the bare face is 1.58 eV. Made ten times faster both ways, it raises the growth a few cycles later from 0.059 to 0.28, the most of 8 tried that pile up no residue. Over the last 20 of 200 more cycles the mean growth is 0.28 with that haste, and 0.059 without."}}, "rev-vdW-DF2, if every adsorbate crowds every other": {"50 to 125 °C": "no growth of Rh", "150 °C": "no growth of Rh, with solid C favoured", "175 °C": "self-limited growth, with solid C favoured", "200 to 250 °C": "no growth of Rh, with solid C favoured", "275 to 300 °C": "self-limited growth, with solid C favoured", "325 to 650 °C": "self-limited growth"}, "rev-vdW-DF2, if a metal atom can join or leave the film with one halogen, as at a kink": {"50 to 75 °C": "no growth of Rh", "100 to 275 °C": "self-limited growth, with solid C favoured", "300 to 650 °C": "self-limited growth"}}, "one_simulated_cycle": {"about": "Cycle 3 of rev-vdW-DF2's simulation at 350 °C, on each nm². Only the largest amounts are given.", "doses": [{"dose": "RhCp(CO)2", "gases_given_off_less_taken_up": {"CO(g)": 11, "RhCp(CO)2(g)": -5.6, "H2(g)": 3.1, "CpH(g)": 1.7}, "left_after_its_purge": {"I*": 4.3, "CCHCHCHC*": 4.0, "CCHCHC*": 0.05}}, {"dose": "HI", "gases_given_off_less_taken_up": {"HI(g)": -41000, "H2(g)": 21000, "I2(g)": 21000, "I(g)": 3.1, "C2H2(g)": 0.1, "CpH(g)": 0.0096}, "left_after_its_purge": {"I*": 6.6, "CCHCHCHC*": 3.5, "CCHCHC*": 0.52}}, {"dose": "H2", "gases_given_off_less_taken_up": {"H2(g)": -30, "CH4(g)": 16, "HI(g)": 2.4, "CpH(g)": 0.56, "C2H4(g)": 0.29}, "left_after_its_purge": {"I*": 4.3, "C*": 0.057}}]}, "simulated_window_up_to_400_°C": {"rev-vdW-DF2": "300 to 400 °C", "r²SCAN+rVV10": "150 to 175 and 225 to 400 °C", "optB88-vdW": "325 to 400 °C", "RPBE": "75 °C", "agreement": "All have one, but no temperature is in all of them.", "rev-vdW-DF2, if every adsorbate crowds every other": "325 to 400 °C", "rev-vdW-DF2, if a metal atom can join or leave the film with one halogen, as at a kink": "300 to 400 °C", "what the precursor's own deposition leaves of each window if its carbon can also become graphite with no barrier": {"rev-vdW-DF2": "300 to 400 °C", "r²SCAN+rVV10": "150 to 175 and 225 to 400 °C", "optB88-vdW": "325 to 400 °C", "RPBE": "75 °C"}, "caveat": "Within rev-vdW-DF2's window, a long dose of the precursor by itself favours solid C. It might go on decomposing on that solid, which the model can't show, so a real window may end far lower.", "solids_within_a_cycle": "At 350 °C rev-vdW-DF2 favours solid C after RhCp(CO)2, by 1.09 eV an atom; and C after HI, by 0.83 eV an atom. The model keeps such atoms on top, for another dose to remove, so a real film may be less pure, or that solid.", "self-limited growth, without the window's other conditions": {"rev-vdW-DF2": "100 to 400 °C", "r²SCAN+rVV10": "150 to 175 and 225 to 400 °C", "optB88-vdW": "100 to 400 °C", "RPBE": "75 and 275 to 400 °C"}}}